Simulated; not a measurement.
{"formula": "La3Ni2Ga4", "space_group": "C2/m", "property": "orbital make-up of the electronic states", "method": {"name": "r²SCAN, with Löwdin's projections of the states", "program": "our DFT code", "known_error": "In our tests on 61 crystals, our DFT code and VASP agreed within 0.05 eV on a centre and 1 point on a share nine times in ten, but another choice of orbitals often changes a share by 10 to 60% of itself, and typically moves a centre by 0.1 eV, or by 0.3 for an early metal's d and 0.7 for a metal's p."}, "notes": ["Our DFT code projects the states on free atoms' orbitals, made orthogonal by Löwdin's method, and our own script averages over energy, so counts and shares are approximate.", "A shell's centre is the mean energy of the middle 80% of its filled states, over all its element's atoms, and its marks are the means around their 10% and 90% points. Its count includes its share of the bonds, so a formally empty shell has one too.", "Energies are from the Fermi level, and states are counted down to −12 eV, or −17 for La 5d, Ga 4s and Ga 4p. A shell may have gaps between its marks, so its centre is a mean and needn't be a level. Weight in a distant band can pull a mark far out, and the centre too.", "Densities of states are of both spins, and are converged to about 5%, except beside narrow peaks and in dips. Those at the Fermi level are averaged over about 0.1 eV, so beside a steep edge they take in its tail.", "The rest of the states lies in shells that aren't named, such as most elements' outer s, or in no orbital, as between the atoms. Most metals' empty p shells aren't projected on, so their neighbours' counts and shares take in part of that weight.", "The d shell of La is wide enough to take in part of the neighbours' states, so its weight in the filled states and at the Fermi level can be too high.", "The f shell of La is empty in the free atom, so its count is mixed in from other states, and its weight in the filled states and at the Fermi level depends much on the projection."], "values": {"filled_shells": {"La 5d": {"electrons_per_atom": 2.2, "centre_eV": -2.24, "lower_mark_eV": -6.2, "upper_mark_eV": -0.4}, "La 4f": {"electrons_per_atom": 0.2, "centre_eV": -1.23, "lower_mark_eV": -3.6, "upper_mark_eV": -0.2}, "Ni 3d": {"electrons_per_atom": 8.9, "centre_eV": -1.56, "lower_mark_eV": -2.1, "upper_mark_eV": -0.8}, "Ga 4s": {"electrons_per_atom": 1.1, "centre_eV": -6.15, "lower_mark_eV": -7.7, "upper_mark_eV": -3.1}, "Ga 4p": {"electrons_per_atom": 2.2, "centre_eV": -2.05, "lower_mark_eV": -6.7, "upper_mark_eV": -0.4}}, "states_at_the_fermi_level_per_eV_per_atom": 0.42, "mean_states_per_eV_per_atom_in_ranges_from_the_fermi_level": {"−1.5 to 0 eV": 1.07, "−0.3 to 0 eV": 0.65, "0 to 0.3 eV": 0.3, "0 to 1.5 eV": 0.59}, "shares_at_the_fermi_level_percent": {"La 5d": 34, "Ga 4p": 33, "Ni 3d": 19, "La 4f": 5, "Ga 4s": 2, "the rest": 7}, "states_at_the_fermi_level_per_eV_per_atom_of_its_element": {"La 5d": 0.42, "La 4f": 0.067, "Ni 3d": 0.35, "Ga 4s": 0.018, "Ga 4p": 0.31}}, "structure": {"cell": {"a": 11.07, "b": 4.338, "c": 8.603, "beta": 109.8}, "sites": [["La", "2a", 0, 0, 0], ["La", "4i", 0.3207, 0, 0.3599], ["Ni", "4i", 0.3977, 0, 0.7313], ["Ga", "4i", 0.0246, 0, 0.3565], ["Ga", "4i", 0.2604, 0, 0.9159]], "relaxed_in": "r²SCAN", "starting_structure": "a calculated one from the Alexandria database"}, "ground_state": {"method": "r²SCAN", "program": "our DFT code", "energy_above_hull_meV_per_atom": 65, "magnetic_order": "none"}, "notes_on_the_results": {"notes": ["Within 1.5 eV of the Fermi level the density of states, per eV and atom and averaged over about 0.1 eV, is highest (3.16) at the lower end of that range. Within 1.5 eV of the Fermi level it is lowest (0.27) at +0.20 eV."]}, "run_times": {"this_property": ["Our DFT code, r²SCAN single point with density of states (9 atoms, 405 k-points, 2,048-point k-mesh for the density of states): 49 s on 16 vCPUs (AMD EPYC)."]}}